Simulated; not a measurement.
{"formula": "YMn4Al8", "space_group": "I4/mmm", "property": "Bader charges", "method": {"name": "r²SCAN, with Bader's analysis of the density", "program": "our DFT code", "known_error": "In our tests on over 100 crystals, our DFT code's and VASP's mean charges of an element differed by 0.01 e in the median, and by about 0.3 e at most, in perchlorates, where our DFT code's match a calculation with all the electrons."}, "notes": ["Sites are numbered by element in the order of the structure's list, and are given only where an element's atoms differ by 0.05 e or more.", "A Bader charge is not an oxidation state: in a salt it's usually smaller, and in an alloy it also counts how the atoms share the space.", "Our own script averages the atoms' charges, and gives any maximum of the density on a bond between two like atoms of a non-metal or metalloid to those atoms.", "Electrons between the atoms, as in an electride, count as an atom's unless the density has a maximum there.", "The remaining notes are on the crystal's structure and ground state.", "A non-collinear magnetic order, of which none was calculated, may be lower.", "r²SCAN can give a metal moments that are too large, or that the real one lacks, and can choose the wrong order."], "caution": "The crystal's structure or ground state is in some doubt; see the notes after the results.", "values": {"mean_charges_e": {"Y": 1.57, "Mn": -1.19, "Al": 0.4}, "charges_of_unlike_sites_e": {"Al1": 0.33, "Al2": 0.46}, "mean_basin_volumes_Å3": {"Y": 15.4, "Mn": 18.5, "Al": 14.0}}, "structure": {"cell": {"a": 8.892, "c": 5.088}, "sites": [["Y", "2a", 0, 0, 0], ["Mn", "8f", 0.25, 0.25, 0.25], ["Al", "8i", 0.3421, 0, 0], ["Al", "8j", 0.2786, 0.5, 0]], "relaxed_in": "r²SCAN", "starting_structure": "a calculated one from the Materials Project"}, "ground_state": {"method": "r²SCAN", "program": "our DFT code", "energy_above_hull_meV_per_atom": 0, "magnetic_order": "antiferromagnetic"}, "notes_on_the_results": {"notes": ["The remaining notes are on the crystal's structure and ground state.", "Against the structure on which the magnetic orders were first compared, the lowest one's relaxation strains the crystal by up to 2.3%."]}, "run_times": {"this_property": ["Our DFT code, r²SCAN single point with Bader charges (26 atoms, 250 k-points, spin-polarised): 32 s on 16 vCPUs (AMD EPYC)."]}}